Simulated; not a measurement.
{"material": "amorphous SiO₂/largely crystalline HfO₂ with an oxide layer of 75% Ge and 25% Be", "family": "dipole layers between amorphous silica and largely crystalline hafnia", "design": {"dopant": "Ge", "codopant": "Be", "share": 25}, "added_cations_1e14_per_cm2": {"Be": 1.81, "Ge": 5.44}, "method": "Learned potentials made this structure. NEP89 quenched the two films, and PET-MAD relaxed them, and then, with every mass set to 25 u, melted the middle of the stack at 5000 K, held it at 3200 K for 4.5 ps, cooled it to 1400 K in 9 ps and then to 100 K, and relaxed it. r²SCAN at 500 eV (PAW, Γ point, dipole correction) then relaxed it for up to 12 steps, towards 0.12 eV/Å. Atoms tagged 0 stayed where the potentials put them, and those tagged 2 moved as one body. The undoped stacks' and crystalline oxides' values were calculated beforehand in the DFT code, with the same PAW files. A threshold shift is the vacuum step of a blank, which is the same stack with a layer of HfO₂, less this stack's.", "check_against_measurements": "This method missed its check: for six elements, differences between mean shifts were 0.32 V off, where 0.25 was allowed and predicting no change gives 0.44. That supports a large change's direction, and not its size. The other quantities are unchecked. No measured shift was compared for Be. No measured shift was compared for Ge.", "limits": "There is no silicon channel, gate metal or fixed charge, and the layer was put at the interface by hand. The potentials have no explicit long-range electrostatics. PET-MAD's energies favour large dipoles more than r²SCAN's do, so it probably exaggerates differences between layers. The slab's free faces can set its gap. The melt's height is fixed by an assumed volume for each oxide, which the added thickness mostly repeats.", "note": "This is one small glass. Its step scatters from glass to glass by 0.6 to 1.2 V, depending on the layer, so only the mean of many is a prediction. A state's shares are as the DFT code divides it among the atoms, and another division would give other shares.", "zero_of_the_shifts": "The blank only adds HfO₂ to HfO₂, which should shift nothing, yet its vacuum step lies 0.26 ± 0.05 V from that of the stack with no layer, for an unknown cause. So the zero of these shifts is unsure by about that much, and those from the blank were mostly more negative than the measured ones. This layer's mean shift is negative from the blank and positive from the stack with no layer, so the calculation doesn't show which way it moves a threshold.", "threshold_shift_of_all_cells_V": {"mean": -0.013, "standard_error": 0.083, "cells": 125, "mean_from_the_stack_with_no_layer": 0.26}, "r2SCAN": {"vacuum_step_hafnia_less_silica_eV": -1.42, "slab_gap_eV": 4.129, "highest_filled_state_shares": {"Si": 0.04, "O": 0.93, "Hf": 0.0, "Ge": 0.0, "Be": 0.02}, "lowest_empty_state_shares": {"Si": 0.0, "O": 0.4, "Hf": 0.59, "Ge": 0.01, "Be": 0.0}, "threshold_shift_V": 0.568, "largest_force_left_eV_per_angstrom": 0.044, "dopants": {"Be": {"effective_coordination_number": 3.34, "oxygen_bond_angstrom": 1.591, "share_of_its_oxygens_on_Si": 0.43, "share_of_its_oxygens_on_Hf": 0.57}, "Ge": {"effective_coordination_number": 4.01, "oxygen_bond_angstrom": 1.759, "share_of_its_oxygens_on_Si": 0.17, "share_of_its_oxygens_on_Hf": 0.7}}, "Si_O_Si_bridges": 45, "oxygens_on_one_Si": 6, "O_O_bonds": 0}, "structure_from_the_learned_potentials": {"cell_angstrom": [10.5, 10.5, 29.0], "elements": "Si O Si O O O O O O Si O O O O Si Si O Si O Si O O O O Si O Si Si O O Si O O Si Si Si O O O Si O Si O O O Si Si Si Si O O O O O O O O O O O Si Si O O Si O O Si O O O O O O O Hf Hf O O Hf O O O Hf O O Hf O Hf O O Hf O Hf O O Hf Hf O O Hf O O Hf O O O O Hf Hf Hf O O O O O Hf O Hf O O O O O O O O Hf Hf O O O Hf Hf Hf O O O O O O Hf Hf O O O O O Ge O O O Ge Ge O O O O Ge O Be Ge Be O Ge O", "tags": "0001010000110101000111100111100111110110010100100001100100011101111000111121211111212121212121111122121121212222111221222221121112212212122212221111111111111111111111", "positions_angstrom": [[9.522, 5.212, 6.555], [1.116, 10.161, 7.766], [8.882, 2.516, 6.548], [1.892, 9.82, 11.603], [2.77, 6.05, 5.723], [7.387, 4.146, 12.442], [8.828, 3.955, 5.771], [6.67, 3.954, 9.121], [2.35, 8.626, 5.84], [1.227, 9.735, 6.176], [0.629, 7.68, 12.548], [9.535, 5.589, 12.625], [7.623, 1.512, 6.281], [4.598, 8.349, 10.117], [9.323, 7.994, 6.495], [3.43, 4.441, 9.338], [2.025, 3.406, 5.46], [4.542, 7.228, 9.006], [2.175, 1.933, 7.511], [3.053, 0.363, 11.158], [8.83, 1.163, 10.681], [0.695, 1.622, 9.806], [3.017, 1.836, 11.761], [5.944, 7.46, 8.187], [6.15, 8.318, 6.807], [4.384, 10.18, 11.81], [9.67, 7.1, 12.123], [10.373, 8.032, 9.519], [2.962, 0.424, 9.533], [8.635, 5.38, 7.923], [1.447, 2.0, 6.054], [7.471, 9.376, 10.658], [6.119, 2.121, 11.028], [7.335, 8.977, 12.233], [8.888, 4.316, 11.893], [2.975, 3.414, 12.078], [1.71, 0.561, 5.333], [4.266, 3.084, 9.444], [5.938, 8.156, 12.424], [3.375, 7.465, 6.291], [9.518, 6.581, 5.712], [10.298, 1.646, 11.211], [7.717, 8.217, 6.387], [4.334, 5.758, 9.621], [3.365, 7.484, 7.916], [2.111, 4.739, 6.436], [1.809, 8.216, 11.58], [8.258, 4.146, 8.898], [6.875, 0.624, 7.447], [3.033, 4.495, 7.732], [9.944, 7.774, 8.001], [8.515, 8.011, 12.758], [9.988, 3.118, 12.041], [5.924, 9.937, 6.9], [8.842, 2.826, 8.146], [9.976, 9.557, 9.883], [4.935, 7.755, 5.836], [0.576, 4.932, 6.935], [10.242, 9.147, 5.806], [1.414, 7.792, 10.033], [8.536, 10.293, 9.854], [5.792, 2.661, 9.536], [5.98, 1.523, 8.44], [9.496, 7.098, 10.509], [4.564, 8.568, 11.704], [8.921, 4.45, 10.297], [0.474, 1.123, 12.556], [1.67, 0.915, 8.663], [10.326, 1.927, 6.176], [8.086, 10.448, 8.292], [2.502, 4.261, 10.716], [3.249, 7.709, 12.16], [6.125, 4.525, 16.044], [7.412, 10.342, 13.044], [1.422, 4.684, 23.663], [10.346, 9.157, 19.487], [8.427, 6.129, 22.132], [6.307, 3.465, 18.598], [3.359, 5.905, 14.95], [10.226, 5.547, 19.188], [1.49, 6.153, 19.982], [1.313, 0.782, 19.997], [6.67, 2.293, 21.657], [10.219, 1.903, 19.303], [1.416, 2.24, 23.6], [1.067, 4.246, 16.44], [3.171, 3.536, 23.239], [10.284, 7.585, 18.13], [6.672, 3.543, 23.243], [9.683, 2.378, 17.294], [4.925, 9.934, 23.659], [3.176, 7.153, 19.43], [10.169, 7.536, 21.642], [3.209, 10.337, 19.523], [8.383, 1.328, 19.876], [1.883, 8.768, 19.584], [10.083, 0.768, 16.031], [3.776, 0.558, 15.839], [6.675, 10.263, 21.846], [8.428, 9.941, 23.657], [6.584, 5.14, 19.524], [3.175, 5.007, 21.847], [3.278, 0.215, 17.678], [6.637, 8.384, 19.405], [10.172, 10.262, 21.836], [4.887, 6.021, 20.021], [3.17, 2.286, 21.651], [3.124, 7.128, 17.5], [4.925, 0.877, 22.137], [10.175, 8.79, 23.225], [1.423, 0.874, 22.124], [10.164, 2.29, 21.645], [0.918, 6.8, 15.684], [8.488, 8.775, 19.938], [6.689, 9.98, 18.345], [8.423, 2.248, 23.609], [4.925, 6.125, 22.136], [9.115, 5.018, 17.562], [3.176, 8.788, 23.229], [6.685, 7.541, 21.65], [3.179, 7.534, 21.647], [3.177, 10.259, 21.839], [4.919, 4.686, 23.667], [2.843, 8.859, 15.256], [1.718, 0.618, 15.407], [1.425, 7.493, 23.595], [4.558, 8.725, 19.605], [7.698, 5.681, 16.334], [2.71, 4.102, 15.403], [8.435, 7.497, 23.608], [6.674, 5.014, 21.854], [10.204, 0.04, 18.071], [8.423, 0.881, 22.131], [1.424, 6.12, 22.128], [6.506, 1.326, 18.948], [4.918, 2.243, 23.613], [0.3, 3.735, 19.327], [4.93, 7.494, 23.606], [8.424, 4.691, 23.664], [10.174, 5.008, 21.843], [8.433, 5.717, 20.086], [6.68, 8.791, 23.235], [10.17, 3.537, 23.235], [1.426, 9.934, 23.65], [0.072, 9.282, 15.613], [6.362, 2.169, 14.014], [3.941, 2.492, 15.35], [5.572, 1.631, 17.1], [10.119, 7.744, 16.334], [5.388, 10.226, 15.032], [3.677, 4.115, 17.26], [4.897, 0.936, 20.015], [6.823, 0.542, 14.519], [5.158, 3.327, 16.852], [8.198, 0.556, 15.583], [1.947, 3.532, 13.37], [8.493, 7.446, 15.869], [8.795, 4.571, 15.128], [2.652, 7.209, 15.829], [10.358, 2.435, 14.832], [1.534, 9.631, 15.201], [6.056, 3.016, 12.542], [0.52, 2.487, 13.372], [6.789, 6.664, 18.211], [9.956, 3.725, 16.093], [4.492, 3.85, 12.559]]}, "structure_after_r2SCAN": {"cell_angstrom": [10.5, 10.5, 29.0], "elements": "Si O Si O O O O O O Si O O O O Si Si O Si O Si O O O O Si O Si Si O O Si O O Si Si Si O O O Si O Si O O O Si Si Si Si O O O O O O O O O O O Si Si O O Si O O Si O O O O O O O Hf Hf O O Hf O O O Hf O O Hf O Hf O O Hf O Hf O O Hf Hf O O Hf O O Hf O O O O Hf Hf Hf O O O O O Hf O Hf O O O O O O O O Hf Hf O O O Hf Hf Hf O O O O O O Hf Hf O O O O O Ge O O O Ge Ge O O O O Ge O Be Ge Be O Ge O", "tags": "0001010000110101000111100111100111110110010100100001100100011101111000111121211111212121212121111122121121212222111221222221121112212212122212221111111111111111111111", "positions_angstrom": [[9.522, 5.212, 6.555], [1.116, 10.161, 7.766], [8.882, 2.516, 6.548], [1.853, 9.842, 11.591], [2.77, 6.05, 5.723], [7.3, 4.208, 12.334], [8.828, 3.955, 5.771], [6.67, 3.954, 9.121], [2.35, 8.626, 5.84], [1.227, 9.735, 6.176], [0.578, 7.706, 12.522], [9.516, 5.582, 12.602], [7.623, 1.512, 6.281], [4.578, 8.354, 10.112], [9.323, 7.994, 6.495], [3.417, 4.45, 9.324], [2.025, 3.406, 5.46], [4.542, 7.228, 9.006], [2.175, 1.933, 7.511], [3.027, 0.374, 11.157], [8.773, 1.16, 10.651], [0.665, 1.607, 9.79], [2.972, 1.847, 11.762], [5.944, 7.46, 8.187], [6.15, 8.318, 6.807], [4.35, 10.183, 11.808], [9.631, 7.097, 12.102], [10.347, 8.028, 9.52], [2.96, 0.438, 9.534], [8.635, 5.38, 7.923], [1.447, 2.0, 6.054], [7.423, 9.368, 10.649], [6.068, 2.124, 11.018], [7.279, 8.969, 12.225], [8.833, 4.33, 11.863], [2.888, 3.437, 12.02], [1.71, 0.561, 5.333], [4.255, 3.097, 9.431], [5.887, 8.143, 12.425], [3.375, 7.465, 6.291], [9.518, 6.581, 5.712], [10.24, 1.634, 11.175], [7.717, 8.217, 6.387], [4.327, 5.761, 9.628], [3.365, 7.484, 7.916], [2.111, 4.739, 6.436], [1.768, 8.238, 11.567], [8.258, 4.146, 8.898], [6.875, 0.624, 7.447], [3.033, 4.495, 7.732], [9.944, 7.774, 8.001], [8.47, 8.007, 12.728], [9.898, 3.102, 12.0], [5.924, 9.937, 6.9], [8.842, 2.826, 8.146], [9.942, 9.548, 9.901], [4.935, 7.755, 5.836], [0.576, 4.932, 6.935], [10.242, 9.147, 5.806], [1.388, 7.8, 10.024], [8.5, 10.275, 9.854], [5.778, 2.668, 9.522], [5.98, 1.523, 8.44], [9.462, 7.088, 10.49], [4.521, 8.569, 11.699], [8.939, 4.476, 10.274], [0.386, 1.116, 12.537], [1.67, 0.915, 8.663], [10.326, 1.927, 6.176], [8.086, 10.448, 8.292], [2.429, 4.259, 10.647], [3.2, 7.722, 12.143], [5.81, 4.692, 15.762], [7.328, 10.331, 13.044], [1.09, 4.903, 23.431], [10.005, 9.272, 19.273], [8.095, 6.348, 21.901], [6.069, 3.63, 18.355], [3.053, 6.056, 14.742], [9.899, 5.704, 18.985], [1.151, 6.374, 19.755], [1.051, 1.046, 19.782], [6.338, 2.513, 21.425], [9.909, 2.083, 19.122], [1.083, 2.46, 23.368], [0.78, 4.416, 16.253], [2.838, 3.756, 23.007], [9.966, 7.752, 17.898], [6.34, 3.762, 23.011], [9.389, 2.55, 17.135], [4.593, 10.154, 23.427], [2.846, 7.363, 19.202], [9.836, 7.755, 21.41], [2.887, 10.554, 19.304], [8.061, 1.497, 19.68], [1.556, 8.982, 19.367], [9.836, 0.924, 15.896], [3.523, 0.695, 15.621], [6.343, 10.482, 21.614], [8.095, 10.16, 23.425], [6.247, 5.294, 19.311], [2.843, 5.226, 21.615], [3.019, 0.369, 17.451], [6.289, 8.53, 19.149], [9.839, 10.482, 21.604], [4.569, 6.241, 19.787], [2.838, 2.505, 21.419], [2.799, 7.323, 17.268], [4.593, 1.097, 21.905], [9.843, 9.009, 22.993], [1.09, 1.094, 21.892], [9.831, 2.509, 21.414], [0.61, 6.948, 15.453], [8.134, 8.914, 19.704], [6.348, 10.143, 18.13], [8.091, 2.467, 23.377], [4.593, 6.345, 21.904], [8.839, 5.202, 17.332], [2.844, 9.008, 22.997], [6.353, 7.761, 21.419], [2.846, 7.754, 21.415], [2.845, 10.478, 21.607], [4.587, 4.906, 23.435], [2.549, 9.012, 15.0], [1.464, 0.792, 15.234], [1.092, 7.712, 23.363], [4.222, 8.925, 19.388], [7.38, 5.843, 16.111], [2.436, 4.265, 15.26], [8.102, 7.717, 23.376], [6.342, 5.233, 21.622], [9.925, 0.211, 17.919], [8.091, 1.101, 21.899], [1.092, 6.34, 21.897], [6.2, 1.499, 18.726], [4.586, 2.463, 23.381], [-0.007, 3.917, 19.133], [4.598, 7.713, 23.374], [8.092, 4.911, 23.432], [9.841, 5.227, 21.611], [8.094, 5.87, 19.86], [6.348, 9.01, 23.003], [9.838, 3.757, 23.003], [1.094, 10.154, 23.418], [-0.19, 9.45, 15.44], [6.247, 2.232, 13.941], [3.71, 2.644, 15.143], [5.319, 1.77, 16.862], [9.818, 7.899, 16.1], [5.139, 10.302, 14.869], [3.43, 4.242, 17.066], [4.578, 1.152, 19.784], [6.618, 0.584, 14.44], [4.888, 3.449, 16.549], [7.94, 0.647, 15.556], [1.806, 3.576, 13.259], [8.19, 7.602, 15.638], [8.474, 4.68, 14.952], [2.339, 7.375, 15.591], [10.102, 2.58, 14.696], [1.26, 9.816, 14.984], [5.961, 3.09, 12.479], [0.38, 2.522, 13.303], [6.481, 6.788, 17.969], [9.661, 3.891, 15.933], [4.398, 3.919, 12.472]]}, "run_times": ["melt and quench of 2 cells with the learned potential PET-MAD, 64 runs (166 atoms): 2,776 to 7,722 s each on 4 vCPUs (AMD EPYC, Intel Xeon).", "r²SCAN relaxation, 128 runs (166 atoms): 108 to 814 s each on 16 vCPUs (AMD EPYC, Intel Xeon).", "HSE06 single point, 4 runs (166 atoms): 473 to 689 s each on 16 vCPUs (AMD EPYC)."]}